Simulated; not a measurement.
{"material": "amorphous Si₈₆N₁₄ at 2.564 g/cm³", "nominal_atomic_percent": {"N": 14.0, "Si": 86.0}, "how_its_cells_were_made": "Learned potentials (NEPs) cooled 6 melts of about 100 atoms (starting temperature 2700 to 3100 K) at 4.7 to 78 K/ps, at the stated density. Of several coolings of each, the amorphous one of lowest energy was annealed by the learned potential PET-MAD. The amorphous ones were 6 from NEP89. VASP, in r²SCAN+rVV10 without spin, then relaxed each glass's atoms at 0 K. Springs hindered gas molecules from forming while it was hot. The density is an input. So fast a quench leaves far more dangling bonds than a real film has, and the composition may really crystallise or unmix.", "cell": "Number 4 of 6. One cell's values scatter about the glass's.", "atoms_in_the_cell": {"N": 14, "Si": 86}, "structure": {"method": "A learned potential's quench, last relaxed in r²SCAN+rVV10 by our DFT code.", "cubic_cell_side_angstrom": 11.914, "positions_angstrom": {"N": [[3.72, 11.91, 6.03], [4.76, 9.39, 5.7], [3.25, 1.02, 3.49], [6.57, 4.02, 11.44], [2.07, 9.55, 5.97], [10.92, 2.81, 11.43], [8.23, 2.01, 0.02], [7.88, 6.48, 11.77], [7.31, 11.54, 1.1], [10.59, 11.39, 7.88], [8.81, 3.55, 9.66], [10.32, 1.5, 1.91], [5.42, 1.59, 0.15], [7.57, 9.25, 11.36]], "Si": [[3.89, 10.22, 11.62], [1.8, 4.32, 10.62], [3.98, 7.04, 3.56], [0.05, 4.88, 9.24], [9.98, 5.8, 5.86], [4.55, 9.94, 1.88], [10.77, 8.29, 10.14], [1.09, 11.08, 1.76], [7.35, 9.3, 9.62], [3.93, 11.45, 7.73], [0.86, 8.62, 5.15], [9.16, 8.48, 8.48], [9.69, 10.14, 3.14], [2.97, 11.19, 3.14], [11.0, 10.04, 5.03], [6.54, 5.69, 11.0], [8.8, 4.51, 2.34], [1.21, 7.41, 0.99], [5.69, 8.13, 8.63], [7.98, 10.91, 11.57], [3.32, 6.54, 7.33], [0.73, 3.38, 7.43], [1.65, 5.3, 6.36], [9.59, 0.39, 8.99], [3.4, 1.46, 5.2], [5.59, 7.79, 1.9], [10.91, 7.23, 0.32], [9.17, 2.6, 8.24], [1.91, 0.98, 0.54], [2.6, 5.65, 0.41], [10.43, 3.55, 6.57], [9.3, 6.4, 3.6], [3.8, 3.57, 9.73], [6.64, 3.93, 3.27], [4.64, 4.72, 7.88], [6.48, 1.55, 3.3], [10.33, 2.87, 3.0], [7.66, 10.78, 6.15], [1.82, 5.25, 4.08], [1.17, 1.52, 8.92], [1.65, 7.43, 3.28], [7.53, 2.86, 10.58], [9.76, 10.14, 6.98], [9.67, 8.15, 2.01], [8.36, 6.62, 7.35], [7.68, 8.02, 0.65], [5.02, 3.29, 11.78], [11.01, 0.05, 2.58], [10.19, 11.53, 11.16], [4.61, 3.51, 5.75], [4.15, 8.36, 10.3], [9.92, 1.62, 0.26], [0.7, 3.32, 3.47], [6.36, 11.15, 2.52], [3.65, 3.98, 1.65], [6.82, 4.26, 5.56], [9.87, 1.89, 5.05], [3.4, 10.37, 5.24], [3.63, 1.3, 9.22], [4.03, 0.62, 11.42], [6.65, 6.64, 5.78], [0.06, 10.24, 10.52], [0.33, 11.31, 8.44], [7.22, 7.49, 3.74], [7.73, 1.05, 5.27], [7.56, 9.83, 4.03], [1.67, 9.57, 0.13], [7.2, 2.48, 7.01], [7.37, 11.64, 9.39], [0.23, 7.1, 8.8], [6.97, 1.3, 1.01], [0.66, 2.36, 11.07], [0.0, 6.91, 6.5], [4.25, 4.75, 3.73], [2.06, 9.92, 7.69], [2.36, 7.94, 8.91], [2.43, 2.16, 2.39], [11.62, 0.37, 4.83], [10.18, 4.13, 10.56], [6.55, 5.91, 8.66], [5.66, 9.97, 7.13], [4.63, 6.72, 11.89], [1.15, 2.09, 5.42], [4.57, 7.66, 5.71], [6.16, 1.68, 8.98], [9.3, 5.53, 0.27]]}}, "density": {"method": "It's an input.", "g_per_cm3": 2.56}, "pressure": {"method": "The static pressure at that density, in r²SCAN+rVV10 by our DFT code.", "known_error": "It was within 1.5 GPa of VASP's in 19 films. It depends on the quench, and isn't a prediction of a deposited film's stress.", "gpa": 3.9}, "thermal_conductivity": {"method": "Calculated by the harmonic theory of Allen and Feldman, in r²SCAN+rVV10 without spin, by our plane-wave PAW DFT code. That relaxed the cell's atoms again at its volume, to 0.003 eV/Å, and found its force constants by perturbation theory, at 500 eV and the k-point (¼, ¼, ¼). They were interpolated to 4×4×4 wavevectors. The long-ranged forces of the Born charges are left out in this cell, where the filled and empty levels at that k-point, which may be a defect's, lie within 0.5 eV, and the levels there are smeared by 0.05 eV. A mode's diffusivity sums its couplings to the others by the heat flux, and we gave that sum's delta function a Gaussian's standard deviation of 1.2 meV, which is four spacings of the lower half of the modes. The modes have Bose–Einstein statistics, and the structure is frozen at every temperature. Anharmonicity, the long free paths of sound waves, any electrons' heat and a film's interfaces are left out.", "known_error": "It failed its check, and can read far too low. For 17 films of silicon nitride, silicon and carbon at room temperature, it gave a median 0.7 of the measured value, and 0.4 to 1.0 for eight in ten. It told them apart no better than one constant does. Hydrogenated silicon came out at a third of the measured value, and a bulk diamond-like carbon at under a tenth. Three carbon films read 0.8 to 1.5 at room temperature, and 0.4 to 0.9 at 100 K.", "cautions": ["Some of these results are doubtful; see the notes after them."], "at_300_k_w_per_m_k": 0.812, "along_x_y_and_z_at_300_k_w_per_m_k": [0.76, 0.87, 0.805], "by_temperature_w_per_m_k": {"100 K": 0.463, "150 K": 0.623, "200 K": 0.718, "250 K": 0.775, "300 K": 0.812, "400 K": 0.853, "500 K": 0.874, "600 K": 0.886}, "notes_on_the_results": {"cautions": ["In this cell, halving or doubling the Gaussian changes the value at 300 K by 12%.", "In this cell, halving or doubling the Gaussian changes the value at 100 K by 20%."]}}, "run_times": ["r²SCAN+rVV10 relaxation, perturbation theory and Allen–Feldman sums in our DFT code (100 atoms): 552 s on 16 vCPUs (AMD EPYC)."]}